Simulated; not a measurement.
{"formula": "Zn3(BO3)2", "space_group": "C2/c", "property": "elastic stiffness", "method": {"name": "r²SCAN, from the stresses under strains of about 1% with the atoms relaxed, at 0 K", "program": "dft", "known_error": "In our tests of r²SCAN on semiconductors and insulators without moments, the bulk modulus was typically 6% from the measured one (167 crystals), and the shear modulus 4%, mostly too high (57)."}, "notes": ["The constants are the independent ones, in Voigt's notation, with x along a and y in the plane of a and b.", "The first three moduli are a polycrystal's, as Hill's means of Reuss's and Voigt's bounds, and they give the sound speeds and the Debye temperature. The hydrostatic bulk modulus is a single crystal's, in the limit of zero pressure. The minimum conductivity is Cahill's estimate of what vibrations alone would carry in the same solid fully disordered, at high temperature, and isn't the crystal's.", "An elastically stable crystal can still have unstable vibrations.", "The remaining notes are on the crystal's structure and ground state.", "The gap in r²SCAN is typically 20 to 30% too narrow, by our tests."], "caution": "Some of these results are doubtful; see the notes after them.", "values": {"bulk_modulus_GPa": 98.0, "shear_modulus_GPa": 31.3, "young_modulus_GPa": 84.8, "poisson_ratio": 0.36, "elastically_stable": true, "elastic_constants_GPa": {"C11": 77.9, "C12": 70.1, "C13": 73.9, "C22": 232, "C23": 118, "C33": 239, "C44": 44.0, "C55": 28.0, "C66": 20.6, "C15": 2.8, "C25": 8.8, "C35": 44.4, "C46": 5.5}, "density_g_per_cm3": 4.25, "hydrostatic_bulk_modulus_GPa": 76.9, "bulk_modulus_bounds_GPa": [76.9, 119], "shear_modulus_bounds_GPa": [24.8, 37.7], "universal_anisotropy_index": 3.1, "bulk_over_shear_modulus": 3.13, "young_moduli_along_x_y_z_GPa": [44.8, 151, 96.1], "linear_compressibilities_along_x_y_z_per_TPa": [11.8, 0.44, 0.81], "longitudinal_sound_speed_km_per_s": 5.73, "transverse_sound_speed_km_per_s": 2.71, "mean_sound_speed_km_per_s": 3.05, "debye_temperature_K": 407, "minimum_lattice_thermal_conductivity_W_per_m_K": 1.2}, "structure": {"cell": {"a": 23.779, "b": 5.034, "c": 8.407, "beta": 103.23}, "sites": [["Zn", "8f", 0.0499, 0.1754, 0.1771], ["Zn", "8f", 0.1271, 0.3166, 0.8795], ["Zn", "8f", 0.2091, 0.3081, 0.211], ["B", "8f", 0.0654, 0.3231, 0.538], ["B", "8f", 0.1871, 0.1851, 0.5196], ["O", "8f", 0.0364, 0.1977, 0.3994], ["O", "8f", 0.0805, 0.1812, 0.6812], ["O", "8f", 0.0811, 0.4131, 0.0404], ["O", "8f", 0.1629, 0.3244, 0.3788], ["O", "8f", 0.1843, 0.0876, 0.0199], ["O", "8f", 0.2153, 0.3154, 0.6596]], "relaxed_in": "r²SCAN", "starting_structure": "a measured one from the Crystallography Open Database"}, "ground_state": {"method": "r²SCAN", "program": "dft", "energy_above_hull_meV_per_atom": 28, "magnetic_order": "none"}, "notes_on_the_results": {"notes": ["The crystal is so anisotropic that its polycrystal's moduli are only a rough guide."]}, "run_times": {"this_property": ["r²SCAN relaxation in a fixed cell for the elastic constants, 9 runs (44 atoms, 36 k-points): from 20 s (4 steps) to 46 s (5 steps) on 16 vCPUs (AMD EPYC), summing to 4.7 min."]}}